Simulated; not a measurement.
{"formula": "BaCaNiF6", "space_group": "P-31c", "property": "band gap", "method": {"name": "HSE06, without phonons or spin–orbit coupling", "program": "dft", "known_error": "In our tests on 44 magnetic insulators of 3d metals, HSE06 missed the measured gap, mostly an edge of absorption, by 0.7 eV on average, and was usually too wide."}, "notes": ["HSE06's band edges were sought on its k-mesh, at points where the ground state's bands lie at or near their edges, and where its own levels pointed to a narrower gap. So a place that symmetry doesn't fix is usually taken from those bands, and is only rough.", "Excitations within a partly filled d shell can absorb light far below this gap.", "Coordinates of k are in the reciprocal axes of the conventional cell.", "The remaining notes are on the crystal's structure and ground state.", "r²SCAN+U can choose the wrong magnetic order, or give one to a crystal that really has none."], "caution": "The crystal's structure or ground state is in some doubt; see the notes after the results.", "values": {"band_gap_eV": 6.59, "gap_type": "direct", "valence_top_at": "near k = (0.25, 0.25, 0.5)", "conduction_bottom_at": "near k = (0.25, 0.25, 0.5)", "least_direct_gap_eV": 6.59, "sizes_of_the_largest_moments_within_atomic_spheres_μB": {"Ni": 1.76}}, "structure": {"cell": {"a": 5.627, "c": 11.03}, "sites": [["Ba", "2b", 0, 0, 0], ["Ca", "2c", "1/3", "2/3", 0.25], ["Ni", "2d", "2/3", "1/3", 0.25], ["F", "12i", 0.03, 0.3807, 0.6457]], "relaxed_in": "r²SCAN+U (U = 2.4 eV on Ni)", "starting_structure": "a calculated one from the Alexandria database"}, "ground_state": {"method": "r²SCAN+U", "program": "dft", "energy_above_hull_meV_per_atom": 75, "band_gap_eV": 5.51, "magnetic_order": "ferromagnetic", "kind_of_order_is_decided_in_this_method": false}, "notes_on_the_results": {"notes": ["Both edges belong to the minority spin.", "The valence bands are as high at Γ, to within 0.01 eV.", "The conduction bands are as low at a point near k = (0.25, 0.21, 0.33), to within 0.01 eV.", "The remaining notes are on the crystal's structure and ground state.", "The magnetic order is undecided, since the lowest states are too close to rank with confidence."]}, "run_times": {"this_property": ["HSE06 single point with band energies (18 atoms, 32 k-points, bands at 2 k-points, spin-polarised): 51 s on 16 vCPUs (AMD EPYC)."]}}